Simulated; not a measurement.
{"formula": "HfSnSi2O7", "space_group": "C2", "property": "point defect", "of": {"defect": "Nb on Hf's site"}, "method": {"name": "HSE06 supercell at one k-point, with the atoms held where r²SCAN left them after a search in PBEsol, and corrected for its size", "program": "VASP 6.6.1, with our DFT code for the band gap and the permittivities, and pydefect 0.10.1 for the correction"}, "notes": ["Charges from +1 to −3 were calculated, in a supercell of 88 atoms whose images lie 10.6 Å apart. There, at one mean-value k-point, away from Γ, VASP relaxed 23 defect structures with PBEsol, and then, with r²SCAN, the best at each charge that the defect held. A relaxation stops, often at its first step in the second functional, once it is predicted to gain under 4 meV more in the first or 8 meV in the second, and that gain is counted. One that runs out of steps may have up to 50 meV left. The size correction (after Kumagai and Oba) uses a static permittivity of 11 to 68 by axis.", "Where Nb has a partly filled d or f shell, its levels are less sure, since its structures and spins come from semilocal functionals, and a hybrid too can misplace such a shell.", "Each charge's spin was chosen at a k-point that splits degenerate levels, and in PBEsol unless another came close there, so a higher one may be the true one. Only the nearest neighbours are listed, so longer bonds may be left out.", "The remaining notes are on the crystal's structure and ground state.", "The gap in r²SCAN is typically 20 to 30% too narrow, by our tests."], "caution": "Some of these results are doubtful; see the notes after them.", "structure": {"cell": {"a": 7.013, "b": 8.667, "c": 4.661, "beta": 100.49}, "sites": [["Hf", "2a", 0, 0, 0], ["Sn", "2a", 0, 0.3931, 0], ["Si", "4c", 0.2111, 0.6812, 0.428], ["O", "2b", 0, 0.6268, 0.5], ["O", "4c", 0.1373, 0.1926, 0.2632], ["O", "4c", 0.1808, 0.8404, 0.2381], ["O", "4c", 0.2081, 0.0447, 0.7575]], "relaxed_in": "r²SCAN", "starting_structure": "a calculated one from the Open Quantum Materials Database"}, "values": {"host_band_gap_eV": 4.16, "stable_charges": [1, 0, -1, -3], "further_charges_may_be_stable": true, "transition_levels": [{"charges": "+1/0", "above_valence_band_eV": 1.86, "below_conduction_band_eV": 2.3}, {"charges": "0/-1", "above_valence_band_eV": 2.71, "below_conduction_band_eV": 1.46}, {"charges": "-1/-3", "above_valence_band_eV": 3.45, "below_conduction_band_eV": 0.71}]}, "ground_state": {"method": "r²SCAN", "program": "our DFT code", "energy_above_hull_meV_per_atom": 97, "magnetic_order": "none"}, "notes_on_the_results": {"notes": ["VASP then ran HSE06 on five of the defect's structures and on the perfect cell, with the atoms held. Those are the states that were stable in r²SCAN or might become so, with any other spin that lay lowest in PBEsol but that neither of the two could hold, and the hybrid hasn't tested any other charge. The valence-band top is the perfect cell's highest level, moved by r²SCAN's step from its k-point to the true top, and the gap of 4.2 eV is HSE06's by our DFT code. These values leave out spin–orbit coupling, which narrows the ground state's gap by 0.04 eV.", "As the Fermi level rises through the gap, the defect's charge goes from +1 to 0, then −1, then −3. (+1/0) lies 1.86 eV above the valence-band top and 2.30 eV below the conduction-band bottom. (0/−1) lies 2.71 eV above the valence-band top and 1.46 eV below the conduction-band bottom. (−1/−3) lies 3.45 eV above the valence-band top and 0.71 eV below the conduction-band bottom. It takes more than one electron at once, but there the charge −2 lies 0.01 eV higher, so near that a negative U isn't shown.", "Counting from the valence-band top, the study from r²SCAN's energies, in the same gap, has (+1/0) at 2.05 eV; (0/−1) at 2.80 eV; (−1/−2) at 3.27 eV; (−2/−3) at 3.43 eV.", "At a charge of +1, it has 6 O at 1.96 to 2.14 Å, where Hf had 6 O at 2.04 to 2.19 Å. At a charge of 0, with one unpaired electron and 90% of the atoms' spin on one Nb, it has 6 O at 1.99 to 2.20 Å, where Hf had 6 O at 2.04 to 2.19 Å. At a charge of −1, with two unpaired electrons and 96% of the atoms' spin on one Nb, it has 6 O at 2.10 to 2.25 Å, where Hf had 6 O at 2.04 to 2.19 Å. At a charge of −3, with two unpaired electrons and 96% of the atoms' spin on one Nb, it has 6 O at 2.08 to 2.27 Å, where Hf had 6 O at 2.04 to 2.19 Å, and 2 Sn atoms have moved 0.8 Å off their sites.", "In r²SCAN another spin lay about as low at a charge of −2. The hybrid may not have been run with that spin, so such a charge may be more stable than it seems here.", "In the study in r²SCAN, the last electron at a charge of −1 and −3 is bound hardly more deeply, if at all, than one that traps itself in the perfect crystal, which gains 1.31 eV with its self-interaction avoided. So it may belong or pass to the host, and those charges may not be stable. HSE06 often makes so wide a gap too narrow, by a few tenths of an eV or, in the widest, by over 2 eV, so levels may lie further from one edge or both than is given, and one just inside the true gap may be missed."], "on_the_method": {"known_error": "Twenty donors' levels were 0.13 eV from measured ones on average, but the eight deeper than 0.1 eV were 0.3 off and the worst 1.2."}}, "run_times": {"this_property": ["Our DFT code, r²SCAN single point (11 atoms, 75 k-points): 14 s on 4 vCPUs (Intel Xeon).", "Our DFT code, HSE06 single point (11 atoms, 36 k-points): 23 s on 16 vCPUs (AMD EPYC).", "Our DFT code, r²SCAN single point with band energies (11 atoms, 196 k-points, bands at 4 k-points): 20 s on 4 vCPUs (Intel Xeon).", "Our DFT code, r²SCAN DFPT Γ-point phonons, permittivity and Born charges with their ground state (11 atoms, 75 k-points, further k-points of its own for the field's response): 23 s on 16 vCPUs (AMD EPYC).", "pydefect, finite-size charge corrections, 29 runs: 2 to 4 s each on 4 vCPUs, summing to 70 s.", "Its runs, timed or not, include those on the perfect crystal, and the semilocal search for the defect's structures."]}}